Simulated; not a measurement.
{"formula": "BaSi2B2O8", "space_group": "Pnma", "property": "band gap", "method": {"name": "HSE06, without phonons or spin–orbit coupling, but for the values that name the coupling", "program": "dft"}, "notes": ["HSE06's band edges were sought on its k-mesh, at points where the ground state's bands lie at or near their edges, and where its own levels pointed to a narrower gap. So a place that symmetry doesn't fix is usually taken from those bands, and is only rough.", "Coordinates of k are in the reciprocal axes of the conventional cell."], "structure": {"cell": {"a": 8.162, "b": 8.205, "c": 9.065}, "sites": [["Ba", "4c", 0.1118, 0.25, 0.0825], ["Si", "8d", 0.0739, 0.0668, 0.6891], ["B", "8d", 0.2278, 0.0868, 0.4106], ["O", "4c", 0.2887, 0.25, 0.3782], ["O", "4c", 0.4973, 0.25, 0.8113], ["O", "8d", 0.0692, 0.0649, 0.3387], ["O", "8d", 0.1475, 0.0305, 0.8524], ["O", "8d", 0.2199, 0.0487, 0.5692]], "relaxed_in": "r²SCAN", "starting_structure": "a measured one from the Crystallography Open Database"}, "values": {"band_gap_eV": 7.53, "gap_type": "indirect, but nearly direct", "valence_top_at": "near k = (0, 0, 0.39)", "conduction_bottom_at": "Γ", "least_direct_gap_eV": 7.55, "least_direct_gap_at": "Γ", "band_gap_with_spin_orbit_eV": 7.53}, "ground_state": {"method": "r²SCAN", "program": "dft", "energy_above_hull_meV_per_atom": 0, "band_gap_eV": 6.38, "magnetic_order": "none"}, "notes_on_the_results": {"notes": ["At their nearest, the two edges' k-points lie 0.27 Å⁻¹ apart.", "Spin–orbit coupling doesn't change the gap in r²SCAN on this structure, and so is taken not to change HSE06's."], "on_the_method": {"known_error": "In our tests on 19 crystals other than halides to which it gave over 6 eV, HSE06 missed the measured gap, mostly an edge of absorption, by 0.65 eV on average, and was usually too narrow."}}, "run_times": {"this_property": ["HSE06 single point with band energies (52 atoms, 8 k-points, bands at 1 k-point): 31 s on 16 vCPUs (AMD EPYC).", "r²SCAN+SOC single point with band energies (52 atoms, 3×3×3 k-mesh, with a search for the band edges over many further k-points): 53 s on 16 vCPUs (AMD EPYC).", "Together these used 22 vCPU-minutes.", "Of these, the runs added for a study of the band edges with spin–orbit coupling (methods run: r²SCAN+SOC) used 14 vCPU-minutes.", "A calculation may also rest on runs that weren't added for it."]}}